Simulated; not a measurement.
{"formula": "Ga3BN4", "space_group": "Cm", "property": "piezoelectric response", "method": {"name": "r²SCAN, from the Berry phases and stresses of strained cells, the Born charges and the vibrations at Γ, at 0 K", "program": "dft", "known_error": "In our tests of r²SCAN on three crystals like wurtzite, d₃₃ was 2 to 20% from the measured one, and a soft crystal's coefficients, or those whose electrons' and atoms' parts largely cancel, can be much further off."}, "notes": ["The remaining notes are on the crystal's structure and ground state.", "The gap in r²SCAN is typically 20 to 30% too narrow, by our tests."], "caution": "The crystal's structure or ground state is in some doubt; see the notes after the results.", "structure": {"cell": {"a": 11.122, "b": 3.045, "c": 5.264, "beta": 117}, "sites": [["Ga", "2a", 0, 0, 0], ["Ga", "2a", 0.2404, 0, 0.5795], ["Ga", "2a", 0.4822, 0, 0.4809], ["B", "2a", 0.7351, 0, 0.0501], ["N", "2a", 0.0517, 0, 0.3894], ["N", "2a", 0.2871, 0, 0.256], ["N", "2a", 0.5748, 0, 0.8993], ["N", "2a", 0.8011, 0, 0.8373]], "relaxed_in": "r²SCAN", "starting_structure": "an ordered model of a disordered alloy, made by putting other elements into a structure from the Materials Project or the Crystallography Open Database and relaxing it with the learned potential PET-OMat"}, "values": {"largest_longitudinal_e_C_per_m2": null, "largest_longitudinal_d_pC_per_N": null, "largest_shear_d_pC_per_N": null, "size_of_hydrostatic_d_pC_per_N": null, "largest_longitudinal_g_mV_m_per_N": null, "largest_thickness_coupling_k2_percent": null, "largest_shear_thickness_coupling_k2_percent": null, "largest_clamped_film_e31f_C_per_m2": null, "largest_harvesting_figure_GPa": null, "e_C_per_m2": null, "d_pC_per_N": null}, "ground_state": {"method": "r²SCAN", "program": "dft", "energy_above_hull_meV_per_atom": 271, "magnetic_order": "none"}, "notes_on_the_results": {"notes": ["No reliable coefficients were found. A vibration at Γ is imaginary, at 175i cm⁻¹, so in r²SCAN the crystal would distort, unless zero-point motion or heat holds it. The response to a strain is given only at a minimum. That vibration's kinetic energy is 52% N and 41% B. Moving the atoms along the vibration at 175i cm⁻¹ would lower the space group to P1.", "The remaining notes are on the crystal's structure and ground state.", "Another structure of this formula, one from the Materials Project in space group P-43m, lies 45 meV per atom below the crystal."]}, "run_times": {"this_property": ["r²SCAN DFPT Γ-point phonons, permittivity and Born charges with their ground state (8 atoms, 200 k-points, further k-points of its own for the field's response): 26 s on 16 vCPUs (Intel Xeon)."]}}